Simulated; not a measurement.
{"formula": "YAl3N4", "space_group": "Cm", "property": "a dopant's or impurity's charge states, levels and formation energy", "of": {"defect": "Er on Y's site"}, "series": ["Guests on Y's site in YAl3N4 (Cm)", "Er on Y's site in different crystals"], "results": {"r²SCAN": {"method": {"name": "r²SCAN supercell at one k-point, searched from several starting structures in PBEsol, corrected for its size, and set against HSE06's band edges, with the energies of the states that are stable or nearly so from a larger supercell of 144 atoms, with the 4f electrons of Er held in the core, as many as Er³⁺ has", "program": "VASP 6.6.1 for the supercells and the alignment of the band edges, and our DFT code for the host's permittivities, gap in HSE06 and competing phases, with our own scripts for the search, the relaxations and the size correction", "known_error": "As it's run here, against 16 measured levels of s and p elements on a site (12 in Si or Ge), this method was 0.09 eV off on average, or 7% of the gap (34% at worst), where guessing mid-gap is 31% off. That passed our mark. It gave no value for 2 more. The tests of the method as it's run here weren't blind: the calculation, and our rules for which values count, were refined after results on those cases had been seen, though nothing was fitted to them. Any level at which the 4f shell of Er gains or loses an electron is missing, and so is any charge that needs one. Localised holes have come out as much as 0.8 eV too deep, which for Zn in Ga₂O₃ was 108% of the measured depth. Formation energies were checked only for 8 interstitial 3d metals in Si, and were 0.43 eV (16%) from measured ones on average, and mostly too low.", "formation_energies": "They are VASP's, all raised by 0.25 eV, which is our DFT code's difference from it on single points at a charge of 0, each with its own elements. That is because VASP's PAW files here are lighter."}, "values": {"host_band_gap_in_HSE06_eV": 3.71, "stable_charges": [1, 0], "transition_levels": [{"charges": "+1/0", "rests_on": "the carrier's orbital in the distorted cell without it, which avoids self-interaction", "above_valence_band_eV": 0.49, "below_conduction_band_eV": 3.22, "kind": "hole localised at the defect"}], "formation_energy_with_fermi_level_at_valence_band_top_eV": {"+2": 0.0, "+1": -0.68, "0": -0.2}, "formation_energy_with_fermi_level_in_mid_gap_eV": -0.2, "growth_for_these_energies": {"chemical_potentials_from_elements_at_0_K_eV": {"Er": 0.0, "Y": 0.0}}, "unpaired_electrons_outside_4f_shells": {"+1": 1, "0": 0}, "capture_of_a_carrier": {"charge_before": 1, "captures": "electron", "zero_phonon_line_eV": 3.22, "relaxation_energy_eV": 0.96, "mean_phonon_energy_meV": null, "huang_rhys_factor": null, "classical_barrier_to_nonradiative_capture_eV": null, "emission_peak_if_radiative_eV": 2.27, "emission_width_at_300_K_eV": null}}, "bader_charges": {"method": "Bader's partition of r²SCAN's density in our DFT code, on VASP's structures and spins, in units of e. They are usually much smaller than formal charges.", "by_the_cell's_charge": {"0": {"guest": 1.85, "atom_that_it_replaces": 1.93, "nearest_neighbours": [{"element": "N", "count": 4, "mean_charge": -2.25, "in_the_perfect_crystal": -2.27}]}}}, "second_code": {"method": "Our DFT code repeated the stable states in r²SCAN as single points on VASP's structures and spins, with its own PAW files and its own energies of the elements. It then searched each for a lower electronic state, with the spin free and the atoms held. The structures, the band edges, any change in a larger supercell and any hydrogen-like estimate are taken from the first calculation, so those aren't checked. For a localised carrier only the closed shell at its structure was repeated, since its energy is taken from that.", "levels_above_valence_band": {"(+1/0)": {"VASP_eV": 0.49, "dft_eV": 0.48, "difference_as_percent_of_the_gap": -0.1}}, "formation_energy_from_the_elements_in_mid_gap": {"VASP_eV": -0.45, "dft_eV": -0.2, "difference_as_percent": 56.2}, "search_by_charge": {"0": "It found no state more than 0.05 eV lower."}}}, "HSE06": {"method": {"name": "HSE06 supercell at one k-point, with the atoms relaxed from where r²SCAN left them after a search in PBEsol, and corrected for its size, with r²SCAN's changes of energy in a larger supercell of 144 atoms, with the 4f electrons of Er held in the core, as many as Er³⁺ has", "program": "Our DFT code, after the semilocal runs in VASP 6.6.1, with our own scripts for the search, the relaxations and the size correction", "known_error": "As it's run here, against 18 measured levels of s and p elements on a site (13 in Si or Ge), this method was 0.08 eV off on average, or 9% of the gap (36% at worst), and mostly too high, where guessing mid-gap is 32% off. That passed our mark. The tests of the method as it's run here weren't blind: the calculation, and our rules for which values count, were refined after results on those cases had been seen, though nothing was fitted to them. Any level at which the 4f shell of Er gains or loses an electron is missing, and so is any charge that needs one. It usually binds a localised hole less deeply than the study in r²SCAN does."}, "values": {"host_band_gap_eV": 3.73, "stable_charges": [1, 0], "transition_levels": [{"charges": "+1/0", "above_valence_band_eV": 0.44, "below_conduction_band_eV": 3.29}], "capture_of_a_carrier": {"charge_before": 1, "captures": "electron", "zero_phonon_line_eV": 3.29, "relaxation_energy_eV": 1.03, "mean_phonon_energy_meV": null, "huang_rhys_factor": null, "classical_barrier_to_nonradiative_capture_eV": null, "emission_peak_if_radiative_eV": 2.26, "emission_width_at_300_K_eV": null}}}, "DD-RSH-CAM": {"method": {"name": "DD-RSH-CAM supercell at one k-point, with the atoms relaxed from where r²SCAN left them after a search in PBEsol, and corrected for its size, with r²SCAN's changes of energy in a larger supercell of 144 atoms, with the 4f electrons of Er held in the core, as many as Er³⁺ has", "program": "Our DFT code, after the semilocal runs in VASP 6.6.1, with our own scripts for the search, the relaxations and the size correction", "known_error": "As it's run here, against 16 measured levels of s and p elements on a site (13 in Si or Ge), this method was 0.10 eV off on average, or 10% of the gap (42% at worst), and mostly too high, where guessing mid-gap is 31% off. That passed our mark. It gave no value for 2 more. The tests of the method as it's run here weren't blind: the calculation, and our rules for which values count, were refined after results on those cases had been seen, though nothing was fitted to them. Any level at which the 4f shell of Er gains or loses an electron is missing, and so is any charge that needs one. Localised holes have come out over 1 eV too deep, which for Li in MgO is over 150% of the measured depth."}, "values": {"host_band_gap_eV": 4.26, "stable_charges": [1, 0], "transition_levels": [{"charges": "+1/0", "above_valence_band_eV": 1.13, "below_conduction_band_eV": 3.13}], "capture_of_a_carrier": {"charge_before": 1, "captures": "electron", "zero_phonon_line_eV": 3.13, "relaxation_energy_eV": 0.98, "mean_phonon_energy_meV": null, "huang_rhys_factor": null, "classical_barrier_to_nonradiative_capture_eV": null, "emission_peak_if_radiative_eV": 2.15, "emission_width_at_300_K_eV": null}}}}, "agreement": "The functionals r²SCAN, HSE06 and DD-RSH-CAM agree that this defect can turn positive (a donor level), and that it is stable at a charge of +1 and 0. A level counts here however deep it is, and needn't dope the crystal. The one level that can be compared is (+1/0): r²SCAN, HSE06 and DD-RSH-CAM put it 13%, 12% and 27% of the way up their gaps, and differ by 15% of the gap. These results aren't independent: the hybrids start from r²SCAN's structures and spins, or from each other's, and try no other charge, and r²SCAN takes HSE06's band edges.", "formation_energy_from_the_elements_in_mid_gap": {"about": "The guest comes from its element at 0 K, and any atom that it replaces returns to its own, so no compound limits their chemical potentials. The Fermi level is in the middle of HSE06's gap, and each method has its own lowest charge there. The elements have r²SCAN's structures and magnetic orders in each method, but for weak moments and moves worth under 0.05 eV, and any change that r²SCAN found in a larger supercell is added in each. Unless it's noted otherwise, the r²SCAN and rev-vdW-DF2 values are VASP's, shifted by our DFT code's difference from it on single points in r²SCAN. The HSE06 value comes from the same code and supercells as its levels, with no dispersion forces. The rev-vdW-DF2 value comes from single points in VASP on r²SCAN's structures and spins, at each charge within 0.5 eV of the lowest in r²SCAN. HSE06's and rev-vdW-DF2's formation energies haven't been checked against measurements. HSE06's value rests on elemental Y, and a hybrid is poorly suited to a metal with partly filled d bands. The shift of VASP's values is 0.25 eV upwards. The 4f electrons of Er are held in the core, in the metal too, which may move all these values alike by some tenths of an eV.", "r²SCAN": {"program": "VASP, shifted towards our DFT code", "charge": 0, "energy_eV": -0.2}, "HSE06": {"program": "our DFT code", "charge": 0, "energy_eV": -0.04, "by_charge_with_fermi_level_at_valence_band_top_eV": {"+1": -0.48, "0": -0.04}}, "rev-vdW-DF2": {"program": "VASP, shifted towards our DFT code", "charge": 0, "energy_eV": -0.04}, "agreement": {"on_the_sign": "too near zero to tell", "spread_eV": 0.16}}, "explaining_quantities": {"about": "These are for the first supercell, and the charges that came out stable, except those whose energy is only an estimate. Each functional relaxes from the last one's structure, and stops once it's predicted to gain under 8 meV more (16 in r²SCAN, after its first step), so distances may be a few hundredths of an Å off its own minimum, or still the last one's. One k-point can split bonds that should be equal, by as much as 6% for a soft centre in a narrow gap, and so a splitting of that size doesn't show a real distortion. A guest's move off its site may be false too. Orbitals are Kohn–Sham ones at the supercell's one k-point, which misses the band edges, and count from that functional's own valence-band top with no correction for the cell's charge, so they aren't transition levels. The nearest atoms needn't all be bonded.", "host_band_edges_on_r²SCAN's_structure_with_the_mean_potentials_aligned": {"r²SCAN": {"valence_band_top_eV": 0.0, "conduction_band_bottom_eV": 2.99}, "HSE06": {"valence_band_top_eV": -0.67, "conduction_band_bottom_eV": 3.04}}, "host_static_permittivity_in_r²SCAN_principal_values": [9.7, 9.8, 11.6], "r²SCAN": {"moments_and_shares": "within VASP's atomic spheres", "nearest_atoms_of_the_replaced_atom_Å": {"N": [2.13, 2.13, 2.2, 2.21]}, "by_charge": {"+1": {"nearest_atoms_Å": {"N": [2.1, 2.11, 2.19, 2.22]}, "guest_off_its_site_Å": 0.09, "largest_move_of_a_host_atom_Å": 0.93, "percent_of_the_trapped_carrier_on_the_guest": 5}, "0": {"no_atom_moved_in_this_functional": true, "nearest_atoms_Å": {"N": [2.11, 2.11, 2.18, 2.19]}, "guest_off_its_site_Å": 0.01, "largest_move_of_a_host_atom_Å": 0.02, "the_cell's_moment_μB": 0, "highest_filled_orbital": {"eV": -0.04, "percent_on_the_guest": 5}, "lowest_empty_orbital": {"eV": 3.76, "percent_on_the_guest": 2}}}}, "HSE06": {"moments_and_shares": "Hirshfeld's and Voronoi's, in our DFT code", "nearest_atoms_of_the_replaced_atom_Å": {"N": [2.12, 2.12, 2.19, 2.21]}, "by_charge": {"+1": {"nearest_atoms_Å": {"N": [2.12, 2.12, 2.2, 2.23]}, "guest_off_its_site_Å": 0.11, "largest_move_of_a_host_atom_Å": 0.91, "the_cell's_moment_μB": 1, "moment_on_the_guest_μB": 0.02, "highest_filled_orbital": {"eV": -0.12, "percent_on_the_guest": 1}, "lowest_empty_orbital": {"eV": 1.59, "percent_on_the_guest": 2}}, "0": {"nearest_atoms_Å": {"N": [2.12, 2.12, 2.2, 2.21]}, "guest_off_its_site_Å": 0.01, "largest_move_of_a_host_atom_Å": 0.01, "the_cell's_moment_μB": 0, "highest_filled_orbital": {"eV": -0.04, "percent_on_the_guest": 1}, "lowest_empty_orbital": {"eV": 4.54, "percent_on_the_guest": 1}}}}, "DD-RSH-CAM": {"moments_and_shares": "Hirshfeld's and Voronoi's, in our DFT code", "nearest_atoms_of_the_replaced_atom_Å": {"N": [2.12, 2.12, 2.19, 2.21]}, "by_charge": {"+1": {"nearest_atoms_Å": {"N": [2.13, 2.13, 2.21, 2.24]}, "guest_off_its_site_Å": 0.1, "largest_move_of_a_host_atom_Å": 0.93, "the_cell's_moment_μB": 1, "moment_on_the_guest_μB": 0.01, "highest_filled_orbital": {"eV": -0.12, "percent_on_the_guest": 1}, "lowest_empty_orbital": {"eV": 2.65, "percent_on_the_guest": 3}}, "0": {"nearest_atoms_Å": {"N": [2.12, 2.12, 2.19, 2.21]}, "guest_off_its_site_Å": 0.0, "largest_move_of_a_host_atom_Å": 0.01, "the_cell's_moment_μB": 0, "highest_filled_orbital": {"eV": -0.05, "percent_on_the_guest": 1}, "lowest_empty_orbital": {"eV": 5.15, "percent_on_the_guest": 1}}}}}, "structure": {"host": {"relaxed_in": "r²SCAN", "relaxed_by": "our DFT code", "cell": {"a": 11.845, "b": 3.271, "c": 5.736, "beta": 118.34}, "sites": [["Y", "2a", 0, 0, 0], ["Al", "2a", 0.2359, 0, 0.8852], ["Al", "2a", 0.4979, 0, 0.4855], ["Al", "2a", 0.7508, 0, 0.414], ["N", "2a", 0.053, 0, 0.6809], ["N", "2a", 0.3036, 0, 0.2896], ["N", "2a", 0.5731, 0, 0.2669], ["N", "2a", 0.7878, 0, 0.784]], "starting_structure": "an ordered model of a disordered alloy, made by putting other elements into a structure from the Materials Project or the Crystallography Open Database and relaxing it with the learned potential PET-OMat"}, "defect_in_r²SCAN": {"supercell_vectors_Å": [[0.0, -9.812, 0.0], [9.133, 0.0, 5.029], [-8.634, -4.906, 5.067]], "the_16_nearest_atoms_from_the_guest_by_charge_Å": {"+1": [["N", 0.16, -1.62, 1.33], ["N", 0.16, 1.62, 1.33], ["N", 1.46, 0.01, -1.63], ["N", -1.96, 0.01, -1.05], ["N", 2.51, 0.01, 1.29], ["Al", 3.09, 0.01, -0.63], ["Al", -1.11, 0.0, -2.99], ["Al", -2.7, -1.75, -0.39], ["Al", -2.7, 1.76, -0.39], ["Al", 1.86, -1.65, 2.1], ["Al", -1.27, -1.63, 2.51], ["Al", -1.27, 1.64, 2.51], ["Al", 1.86, 1.67, 2.1], ["Y", 0.12, -3.29, 0.03], ["Y", 0.12, 3.3, 0.04], ["Al", 1.46, -1.66, -2.58]], "0": [["N", 0.14, -1.62, 1.34], ["N", 0.14, 1.62, 1.34], ["N", 1.49, 0.0, -1.59], ["N", -1.92, 0.0, -1.07], ["Al", 3.11, 0.0, -0.57], ["N", 2.82, 0.0, 1.47], ["Al", 1.85, -1.63, 2.09], ["Al", 1.85, 1.63, 2.09], ["Al", -1.34, 1.63, 2.46], ["Al", -1.36, 0.0, -2.94], ["Al", -1.34, -1.63, 2.46], ["Y", 0.0, 3.27, 0.0], ["Y", 0.0, -3.27, 0.01], ["Al", -2.81, -1.63, -0.56], ["Al", -2.81, 1.64, -0.56], ["Al", 1.37, 1.63, -2.59]]}}}, "notes": {"on all the methods": ["Charges from +2 to −2 were calculated, in a supercell of 72 atoms whose images lie 9.8 Å apart. There, at one mean-value k-point, away from Γ, VASP relaxed 32 defect structures with PBEsol, and then, with r²SCAN, the best at each charge that the defect held. A relaxation stops, often at its first step in the second functional, once it is predicted to gain under 4 meV more in the first or 8 meV in the second (16 after its first step), and that gain is counted. One that runs out of steps may have up to 50 meV left. The size correction (after Kumagai and Oba) uses a static permittivity of 9.7 to 11.6 by axis. Of the structures in PBEsol, 4 began from random distortions, at a charge of 0. Where PBEsol left other forms near the best there, the lowest few were relaxed in r²SCAN too. Last, two in PBEsol began from the best structure of a nearby charge. That stage found no clearly lower state that is counted.", "The 4f electrons of Er are held in the core, so any band edge, level or trapping that they would bring is left out.", "An electron that might trap itself beside it wasn't sought.", "Only the nearest neighbours are listed, so longer bonds may be left out.", "Every value leaves out spin–orbit coupling, which in r²SCAN hardly changes the host's gap.", "The host was relaxed with its symmetry kept. On a coarser k-mesh that both codes took, VASP's gap with the supercell's PAW files differs from our DFT code's in HSE06 by −0.021 eV (−0.6%), and in DD-RSH-CAM by −0.032 eV (−0.8%).", "DD-RSH-CAM's share of exact exchange comes from the electronic permittivity in r²SCAN, and wasn't made self-consistent. Fitted to the screening in the random-phase approximation on r²SCAN's bands, its inverse range is 1.39 Å⁻¹.", "The search can still miss a lower structure. In 91 settled defects of a random sample, twelve further random starting structures at each charge that they held lowered the least energy at some Fermi level by over 0.1 eV in 11, in r²SCAN's first supercell. The median of those falls was 0.4 eV (17% of the gap), and the largest 1.9 eV. Counting unstable charges too, 27 of 424 states fell by over 0.1 eV. This record's values include no such further random structures.", "To scale any error here, 0.1 eV is 2.7% of this crystal's gap in HSE06. The tests and other runs of ours that the methods' notes cite mostly used earlier builds of the programs."], "on r²SCAN": ["Aligned by the mean electrostatic potential, HSE06's valence-band top lies 0.67 eV below r²SCAN's, and its conduction-band bottom 0.05 eV above r²SCAN's, whose gap is 2.99 eV with the supercell's settings. Unless it is said below, a deep level stays put while those edges move, so its depth changes by that edge's shift.", "With r²SCAN, VASP also relaxed the states that are stable or nearly so in a larger supercell, of 144 atoms whose images lie 12.4 Å apart, and corrected them likewise. That changed their energies by −0.06 eV at +2, −0.06 eV at +1 with the hole trapped and 0.00 eV at 0. The results include those changes, while the structures and the relaxation that follows a capture are the first cell's. Any other charge takes the change of the nearest one that was repeated without a trapped carrier. Counting from the valence-band top, the first cell alone gave (+1/0) at 0.42 eV.", "At the level (+1/0) the hole is localised on a single N (one with 4 Al and 1 Er neighbours). Its energy is taken from the orbital that it empties, in the distorted cell with that orbital filled, since r²SCAN would spread it out, and moves with the valence-band top from r²SCAN to HSE06.", "At a charge of 0, it has 4 N at 2.11 to 2.19 Å, where Y had 4 N at 2.12 to 2.21 Å. At a charge of +1 the defect has the localised hole. 59% of its orbital is on one N, with 15% in all on two more N nearby. The first N's 4 bonds to Al, of 2.00 to 2.06 Å, change by between −0.06 and +1.36 Å, and its bond to Er, of 3.18 Å, shortens by 0.35 Å. The N moves 0.55 Å relative to those neighbours.", "At a charge of +2 it or the atoms near it can rearrange, but the best such structure that was found misses being stable by 0.68 eV where it comes nearest: it has 4 N at 2.10 to 2.21 Å, where Y had 4 N at 2.12 to 2.21 Å, and lies 0.3 Å off the site, and one Al atom has moved 0.9 Å towards the defect's site, and two N have formed a bond of 1.62 Å.", "At a charge of +1 the defect can capture an electron from the conduction-band bottom, which frees 3.22 eV. The atoms then move, by 5.8 amu^½ Å in mass-weighted distance, and give 0.96 eV to phonons, so the emission peaks at 2.27 eV. Of that relaxation, 0.21 eV is the correction for the cell's size, mostly for the ions' polarisation beyond it. The motion and its forces are only those within the cell. Any error in HSE06's gap passes into these energies. So this capture's relaxation probably includes a step from one well to another, which one pair of parabolas doesn't describe, and no phonon energy, Huang–Rhys factor, barrier or width is given. This isn't the light of a transition within Er's own d or f shells, which wasn't calculated. In our tests of an earlier version of this method in GaN, emission peaks were 0.15 to 0.9 eV too low, or 4 to 26% of its gap.", "By this method a hole also traps itself in the perfect crystal, by perhaps 0.18 eV, so no more than the rest of its depth binds it to the defect.", "HSE06 often makes so wide a gap too narrow, by a few tenths of an eV or, in the widest, by over 2 eV, so levels may lie further from one edge or both than is given, and one just inside the true gap may be missed. The edges' error also passes into the formation energies of charged states, and of those with a shallow or localised carrier.", "The formation energies count from the elements at 0 K, and not from a real growth, since a compound that limits that is held out so that predictions can be checked on it. So they don't tell how readily the defect forms, and may be below zero."], "on HSE06": ["Our DFT code then relaxed the perfect cell and four of the defect's structures in HSE06, on the same lattice. The perfect cell's atoms moved by up to 0.01 Å, which gained 0.02 eV, and the defect's structures were given the same moves beforehand. The valence-band top and the gap of 3.73 eV are HSE06's by our DFT code for the crystal's own cell, whose atoms were relaxed likewise, but on a k-mesh and with its symmetry kept. That widened the gap by 0.02 eV.", "At each structure's end our DFT code searched for a lower electronic state, with the net spin free. The atoms were held in that search, so it can miss a state that is lower only once they have moved. For the states that count it found none more than 0.03 eV lower.", "With r²SCAN, VASP also relaxed the states that are stable or nearly so in a larger supercell, of 144 atoms whose images lie 12.4 Å apart, and corrected them likewise. That changed their energies by −0.06 eV at +2, −0.06 eV at +1 and 0.00 eV at 0. HSE06 wasn't run in that cell, and its energies at those charges are given the same changes. Any other charge takes the change of the nearest one that was repeated without a trapped carrier. Where its own hole is spread and not trapped, that state takes the change of the one without it.", "As the Fermi level rises through the gap, the defect's charge goes from +1 to 0. (+1/0) lies 0.44 eV above the valence-band top and 3.29 eV below the conduction-band bottom. No negative state was found to be stable in the gap.", "Counting from the valence-band top, the study from r²SCAN's energies, in HSE06's gap of 3.71 eV on r²SCAN's structure, has (+1/0) at 0.49 eV. That study's energy at a charge of +1 isn't plain r²SCAN's, whose self-interaction tends to spread a carrier. The trapped hole's energy is taken from its orbital, as calculated in the same structure without that carrier.", "At a charge of 0, it has 4 N at 2.12 to 2.21 Å, where Y had 4 N at 2.12 to 2.21 Å. At a charge of +1, with one unpaired electron and 68% of the atoms' spin on one N, it has 4 N at 2.12 to 2.23 Å, where Y had 4 N at 2.12 to 2.21 Å, and one Al atom has moved 0.9 Å towards the defect's site.", "At a charge of +2 it can rearrange, but the best such structure that was found misses being stable by 0.57 eV where it comes nearest: it has 4 N at 2.13 to 2.22 Å, where Y had 4 N at 2.12 to 2.21 Å, and lies 0.3 Å off the site, and 2 N atoms have moved 0.8 to 0.9 Å off their sites, and two N have formed a bond of 1.61 Å.", "The defect's own relaxation in HSE06 gained 0.04 eV at +2, 0.04 eV at +1 and 0.01 eV at 0. With self-interaction taken out, the study in r²SCAN traps a hole 0.49 eV from the valence-band top, at a charge of +1. Methods can differ by half an eV or more on such a carrier, even on one structure.", "At a charge of +1 the defect can capture an electron from the conduction-band bottom, which frees 3.29 eV. The atoms then move, by 5.8 amu^½ Å in mass-weighted distance, and give 1.03 eV to phonons, so the emission peaks at 2.26 eV. Of that relaxation, 0.22 eV is the correction for the cell's size, mostly for the ions' polarisation beyond it. The motion and its forces are only those within the cell. Any error in HSE06's gap passes into these energies. So this capture's relaxation probably includes a step from one well to another, which one pair of parabolas doesn't describe, and no phonon energy, Huang–Rhys factor, barrier or width is given. This isn't the light of a transition within Er's own d or f shells, which wasn't calculated. This hybrid's light, as it's calculated here, wasn't checked against measurement.", "HSE06 often makes so wide a gap too narrow, by a few tenths of an eV or, in the widest, by over 2 eV, so levels may lie further from one edge or both than is given, and one just inside the true gap may be missed.", "The search can miss holes that are trapped on separate anions, and the hybrid was given a further start for them only where its notes say so, on one choice of atoms. So a state with several holes may lie lower than any here, by some tenths of an eV or more, which would move or add levels on the valence band's side."], "on DD-RSH-CAM": ["Our DFT code then relaxed the perfect cell and four of the defect's structures in DD-RSH-CAM, on the same lattice. The perfect cell's atoms moved by up to 0.01 Å, which gained 0.03 eV, and the defect's structures were given the same moves beforehand. The valence-band top and the gap of 4.26 eV are DD-RSH-CAM's by our DFT code for the crystal's own cell, whose atoms were relaxed likewise, but on a k-mesh and with its symmetry kept. That widened the gap by 0.04 eV. DD-RSH-CAM's share of exact exchange falls from 100% at short range to 20% at long range, which is the inverse of the crystal's electronic permittivity, and is half way between at 0.3 Å.", "At each structure's end our DFT code searched for a lower electronic state, with the net spin free. The atoms were held in that search, so it can miss a state that is lower only once they have moved. For the states that count it found none more than 0.03 eV lower.", "With r²SCAN, VASP also relaxed the states that are stable or nearly so in a larger supercell, of 144 atoms whose images lie 12.4 Å apart, and corrected them likewise. That changed their energies by −0.06 eV at +2, −0.06 eV at +1 and 0.00 eV at 0. DD-RSH-CAM wasn't run in that cell, and its energies at those charges are given the same changes. Any other charge takes the change of the nearest one that was repeated without a trapped carrier. Where its own hole is spread and not trapped, that state takes the change of the one without it.", "As the Fermi level rises through the gap, the defect's charge goes from +1 to 0. (+1/0) lies 1.13 eV above the valence-band top and 3.13 eV below the conduction-band bottom. No negative state was found to be stable in the gap.", "Counting from the valence-band top, the study from r²SCAN's energies, in HSE06's gap of 3.7 eV, has (+1/0) at 0.49 eV. That puts (+1/0) 3.22 eV below HSE06's conduction-band bottom. That study's energy at a charge of +1 isn't plain r²SCAN's, whose self-interaction tends to spread a carrier. The trapped hole's energy is taken from its orbital, as calculated in the same structure without that carrier.", "At a charge of 0, it has 4 N at 2.12 to 2.21 Å, where Y had 4 N at 2.12 to 2.21 Å. At a charge of +1, with one unpaired electron and 72% of the atoms' spin on one N, it has 4 N at 2.13 to 2.24 Å, where Y had 4 N at 2.12 to 2.21 Å, and one Al atom has moved 0.9 Å towards the defect's site.", "At a charge of +2 it can rearrange, but the best such structure that was found misses being stable by 0.26 eV where it comes nearest: it has 4 N at 2.12 to 2.22 Å, where Y had 4 N at 2.12 to 2.21 Å, and lies 0.3 Å off the site, and one Al atom has moved 0.9 Å towards the defect's site, and two N have formed a bond of 1.60 Å.", "The defect's own relaxation in DD-RSH-CAM gained 0.07 eV at +2, 0.06 eV at +1 and 0.01 eV at 0. With self-interaction taken out, the study in r²SCAN traps a hole 0.49 eV from the valence-band top, at a charge of +1. Methods can differ by half an eV or more on such a carrier, even on one structure.", "At a charge of +1 the defect can capture an electron from the conduction-band bottom, which frees 3.13 eV. The atoms then move, by 5.9 amu^½ Å in mass-weighted distance, and give 0.98 eV to phonons, so the emission peaks at 2.15 eV. Of that relaxation, 0.22 eV is the correction for the cell's size, mostly for the ions' polarisation beyond it. The motion and its forces are only those within the cell. Any error in DD-RSH-CAM's gap passes into these energies. So this capture's relaxation probably includes a step from one well to another, which one pair of parabolas doesn't describe, and no phonon energy, Huang–Rhys factor, barrier or width is given. This isn't the light of a transition within Er's own d or f shells, which wasn't calculated. This hybrid's light, as it's calculated here, wasn't checked against measurement.", "The search can miss holes that are trapped on separate anions, and the hybrid was given a further start for them only where its notes say so, on one choice of atoms. So a state with several holes may lie lower than any here, by some tenths of an eV or more, which would move or add levels on the valence band's side."]}, "run_times": ["HSE06 single point, with a search for lower states, in our DFT code, 2 runs (72 atoms): 161 to 175 s each on 8 vCPUs (AMD EPYC).", "HSE06 relaxation, with a search for lower states, in our DFT code, 5 runs (72 atoms): 117 to 2,695 s each on 8 vCPUs (AMD EPYC, Intel Xeon).", "HSE06 band edges of the host in our DFT code (8 atoms): 15 s on 16 vCPUs (AMD EPYC).", "HSE06 relaxation of the host's own cell in our DFT code (8 atoms): 34 s on 8 vCPUs (AMD EPYC).", "HSE06 band edges of the host in our DFT code (8 atoms): 35 s on 8 vCPUs (Intel Xeon).", "DD-RSH-CAM single point, with a search for lower states, in our DFT code, 2 runs (72 atoms): 134 to 261 s each on 8 vCPUs (AMD EPYC).", "DD-RSH-CAM relaxation, with a search for lower states, in our DFT code, 5 runs (72 atoms): 179 to 1,377 s each on 8 vCPUs (AMD EPYC, Intel Xeon).", "DD-RSH-CAM band edges of the host in our DFT code (8 atoms): 25 s on 16 vCPUs (AMD EPYC).", "DD-RSH-CAM relaxation of the host's own cell in our DFT code (8 atoms): 42 s on 8 vCPUs (AMD EPYC).", "DD-RSH-CAM band edges of the host in our DFT code (8 atoms): 39 s on 8 vCPUs (AMD EPYC).", "HSE06 single point of a reference in our DFT code, 2 runs (2 atoms): 49 to 66 s each on 8 vCPUs (AMD EPYC, Intel Xeon).", "r²SCAN single point, with a search for lower states, in our DFT code, 3 runs (72 atoms): 29 to 78 s each on 8 vCPUs (AMD EPYC, Intel Xeon).", "r²SCAN single point of a reference in our DFT code, 2 runs (2 atoms): 5 to 10 s each on 8 vCPUs (AMD EPYC, Intel Xeon)."]}